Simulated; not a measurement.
{"series": "Responses to fields and strains: Wurtzites with 4 B on cation sites, in a cell of 48 formula units, as a film at +3% strain", "what_changes": "the host", "about": "These values are gathered from the members' own records, and the series may have further members that aren't given here. A pair of members is compared in the methods that have both. The methods disagree on it if two put it in opposite orders, each by more than any stated margin, and it's otherwise too close to tell if one is within that margin. Signs are counted likewise. A percentage is null where the mean size is within the margin. Agreement between methods doesn't show that they're right.", "quantities": [{"quantity": "the wurtzite phase's static permittivity along c", "methods_and_checks": [{"for": ["AlN", "Al0.75Sc0.25N", "Al0.67Sc0.33N"], "about": "DFT, for one domain at 0 K, from structures that the learned potential PET-MAD proposed. Each functional has its own relaxations. Against measurements, the static permittivity of stress-free cells in r²SCAN+rVV10 had errors of −35 to +15% (9 values) in AlN and its alloys."}, {"for": ["GaN"], "about": "DFT, for one domain at 0 K, from structures that the learned potential PET-MAD proposed. Each functional has its own relaxations. Against measurements, the static permittivity of stress-free cells in r²SCAN+rVV10 had errors of +0 to +1% (2 values) in GaN."}], "members": [{"member": "AlN", "r²SCAN+rVV10": 10.14, "r²SCAN": 10.15, "PBEsol": 10.89, "LDA": 10.59}, {"member": "GaN", "r²SCAN+rVV10": 11.13, "r²SCAN": 11.21, "PBEsol": 11.75, "LDA": 11.23}, {"member": "Al0.75Sc0.25N", "r²SCAN+rVV10": 14.22, "r²SCAN": 14.17, "PBEsol": 15.64, "LDA": 15.5}, {"member": "Al0.67Sc0.33N", "r²SCAN+rVV10": 18.53, "r²SCAN": 18.54, "PBEsol": 21.66, "LDA": 21.84}], "agreement": {"margin": 0.05, "all methods": {"on_each_member's_sign": {"agree": 4, "disagree": 0}, "on_each_pair's_order": {"agree": 6, "disagree": 0}}, "r²SCAN against r²SCAN+rVV10": {"on_each_member's_sign": {"agree": 4, "disagree": 0}, "on_each_pair's_order": {"agree": 6, "disagree": 0}, "mean_difference": 0.0125, "mean_absolute_difference_as_percent_of_the_mean_size": 0.3, "mean_absolute_difference_in_changes_between_members_as_percent_of_their_mean_size": 1.4}, "PBEsol against r²SCAN+rVV10": {"on_each_member's_sign": {"agree": 4, "disagree": 0}, "on_each_pair's_order": {"agree": 6, "disagree": 0}, "mean_difference": 1.48, "mean_absolute_difference_as_percent_of_the_mean_size": 11.0, "mean_absolute_difference_in_changes_between_members_as_percent_of_their_mean_size": 29.0}, "LDA against r²SCAN+rVV10": {"on_each_member's_sign": {"agree": 4, "disagree": 0}, "on_each_pair's_order": {"agree": 6, "disagree": 0}, "mean_difference": 1.28, "mean_absolute_difference_as_percent_of_the_mean_size": 9.5, "mean_absolute_difference_in_changes_between_members_as_percent_of_their_mean_size": 37.0}}}, {"quantity": "the wurtzite phase's e33, in C/m²", "methods_and_checks": [{"for": ["AlN", "Al0.75Sc0.25N", "Al0.67Sc0.33N"], "about": "DFT, for one domain at 0 K, from structures that the learned potential PET-MAD proposed. Each functional has its own relaxations. Against measurements, the constants e of stress-free cells in r²SCAN+rVV10 had errors of −13 to +24% (14 values) in AlN and its alloys."}, {"for": ["GaN"], "about": "DFT, for one domain at 0 K, from structures that the learned potential PET-MAD proposed. Each functional has its own relaxations. This quantity wasn't checked against measurements in GaN."}], "members": [{"member": "AlN", "r²SCAN+rVV10": 2.15, "r²SCAN": 2.09, "PBEsol": 2.28, "LDA": 2.35}, {"member": "GaN", "r²SCAN+rVV10": 1.09, "r²SCAN": 1.03, "PBEsol": 1.07, "LDA": 1.12}, {"member": "Al0.75Sc0.25N", "r²SCAN+rVV10": 3.17, "r²SCAN": 3.06, "PBEsol": 3.45, "LDA": 3.62}, {"member": "Al0.67Sc0.33N", "r²SCAN+rVV10": 3.42, "r²SCAN": 3.22, "PBEsol": 3.97, "LDA": 4.27}], "agreement": {"margin": 0.015, "all methods": {"on_each_member's_sign": {"agree": 4, "disagree": 0}, "on_each_pair's_order": {"agree": 6, "disagree": 0}}, "r²SCAN against r²SCAN+rVV10": {"on_each_member's_sign": {"agree": 4, "disagree": 0}, "on_each_pair's_order": {"agree": 6, "disagree": 0}, "mean_difference": -0.107, "mean_absolute_difference_as_percent_of_the_mean_size": 4.4, "mean_absolute_difference_in_changes_between_members_as_percent_of_their_mean_size": 5.9}, "PBEsol against r²SCAN+rVV10": {"on_each_member's_sign": {"agree": 4, "disagree": 0}, "on_each_pair's_order": {"agree": 6, "disagree": 0}, "mean_difference": 0.235, "mean_absolute_difference_as_percent_of_the_mean_size": 10.0, "mean_absolute_difference_in_changes_between_members_as_percent_of_their_mean_size": 23.2}, "LDA against r²SCAN+rVV10": {"on_each_member's_sign": {"agree": 4, "disagree": 0}, "on_each_pair's_order": {"agree": 6, "disagree": 0}, "mean_difference": 0.383, "mean_absolute_difference_as_percent_of_the_mean_size": 15.6, "mean_absolute_difference_in_changes_between_members_as_percent_of_their_mean_size": 33.8}}}, {"quantity": "the wurtzite phase's d33 with its plane clamped, in pm/V", "methods_and_checks": [{"for": ["AlN", "Al0.75Sc0.25N", "Al0.67Sc0.33N"], "about": "DFT, for one domain at 0 K, from structures that the learned potential PET-MAD proposed. Each functional has its own relaxations. Against measurements, the constants d of stress-free cells in r²SCAN+rVV10 had errors of −22 to +28% (9 values) in AlN and its alloys."}, {"for": ["GaN"], "about": "DFT, for one domain at 0 K, from structures that the learned potential PET-MAD proposed. Each functional has its own relaxations. This quantity wasn't checked against measurements in GaN."}], "members": [{"member": "AlN", "r²SCAN+rVV10": 7.0, "r²SCAN": 6.78, "PBEsol": 8.21, "LDA": 8.11}, {"member": "GaN", "r²SCAN+rVV10": 3.01, "r²SCAN": 2.86, "PBEsol": 3.12, "LDA": 3.06}, {"member": "Al0.75Sc0.25N", "r²SCAN+rVV10": 17.9, "r²SCAN": 16.95, "PBEsol": 23.02, "LDA": 23.87}, {"member": "Al0.67Sc0.33N", "r²SCAN+rVV10": 23.82, "r²SCAN": 21.9, "PBEsol": 34.22, "LDA": 36.65}], "agreement": {"margin": 0.05, "all methods": {"on_each_member's_sign": {"agree": 4, "disagree": 0}, "on_each_pair's_order": {"agree": 6, "disagree": 0}}, "r²SCAN against r²SCAN+rVV10": {"on_each_member's_sign": {"agree": 4, "disagree": 0}, "on_each_pair's_order": {"agree": 6, "disagree": 0}, "mean_difference": -0.81, "mean_absolute_difference_as_percent_of_the_mean_size": 6.3, "mean_absolute_difference_in_changes_between_members_as_percent_of_their_mean_size": 8.2}, "PBEsol against r²SCAN+rVV10": {"on_each_member's_sign": {"agree": 4, "disagree": 0}, "on_each_pair's_order": {"agree": 6, "disagree": 0}, "mean_difference": 4.21, "mean_absolute_difference_as_percent_of_the_mean_size": 32.6, "mean_absolute_difference_in_changes_between_members_as_percent_of_their_mean_size": 47.4}, "LDA against r²SCAN+rVV10": {"on_each_member's_sign": {"agree": 4, "disagree": 0}, "on_each_pair's_order": {"agree": 6, "disagree": 0}, "mean_difference": 4.99, "mean_absolute_difference_as_percent_of_the_mean_size": 38.6, "mean_absolute_difference_in_changes_between_members_as_percent_of_their_mean_size": 58.9}}}, {"quantity": "the wurtzite phase's thickness coupling kt², in %", "methods_and_checks": [{"for": ["AlN", "Al0.75Sc0.25N", "Al0.67Sc0.33N"], "about": "DFT, for one domain at 0 K, from structures that the learned potential PET-MAD proposed. Each functional has its own relaxations. Against measurements, the coupling of stress-free cells in r²SCAN+rVV10 had errors of −4 to +94% (7 values) in AlN and its alloys."}, {"for": ["GaN"], "about": "DFT, for one domain at 0 K, from structures that the learned potential PET-MAD proposed. Each functional has its own relaxations. This quantity wasn't checked against measurements in GaN."}], "members": [{"member": "AlN", "r²SCAN+rVV10": 14.3, "r²SCAN": 13.6, "PBEsol": 16.3, "LDA": 16.9}, {"member": "GaN", "r²SCAN+rVV10": 3.2, "r²SCAN": 2.9, "PBEsol": 3.1, "LDA": 3.3}, {"member": "Al0.75Sc0.25N", "r²SCAN+rVV10": 31.0, "r²SCAN": 29.2, "PBEsol": 36.4, "LDA": 38.6}, {"member": "Al0.67Sc0.33N", "r²SCAN+rVV10": 33.2, "r²SCAN": 30.0, "PBEsol": 41.5, "LDA": 44.7}], "agreement": {"margin": 0.15, "all methods": {"on_each_member's_sign": {"agree": 4, "disagree": 0}, "on_each_pair's_order": {"agree": 6, "disagree": 0}}, "r²SCAN against r²SCAN+rVV10": {"on_each_member's_sign": {"agree": 4, "disagree": 0}, "on_each_pair's_order": {"agree": 6, "disagree": 0}, "mean_difference": -1.5, "mean_absolute_difference_as_percent_of_the_mean_size": 7.3, "mean_absolute_difference_in_changes_between_members_as_percent_of_their_mean_size": 9.2}, "PBEsol against r²SCAN+rVV10": {"on_each_member's_sign": {"agree": 4, "disagree": 0}, "on_each_pair's_order": {"agree": 6, "disagree": 0}, "mean_difference": 3.9, "mean_absolute_difference_as_percent_of_the_mean_size": 19.3, "mean_absolute_difference_in_changes_between_members_as_percent_of_their_mean_size": 26.8}, "LDA against r²SCAN+rVV10": {"on_each_member's_sign": {"agree": 4, "disagree": 0}, "on_each_pair's_order": {"agree": 6, "disagree": 0}, "mean_difference": 5.45, "mean_absolute_difference_as_percent_of_the_mean_size": 26.7, "mean_absolute_difference_in_changes_between_members_as_percent_of_their_mean_size": 36.7}}}, {"quantity": "the wurtzite phase's C33, in GPa", "methods_and_checks": [{"for": ["AlN", "Al0.75Sc0.25N", "Al0.67Sc0.33N"], "about": "DFT, for one domain at 0 K, from structures that the learned potential PET-MAD proposed. Each functional has its own relaxations. Against measurements, the stiffness of stress-free cells in r²SCAN+rVV10 had errors of −16 to +14% (19 values) in AlN and its alloys."}, {"for": ["GaN"], "about": "DFT, for one domain at 0 K, from structures that the learned potential PET-MAD proposed. Each functional has its own relaxations. Against measurements, the stiffness of stress-free cells in r²SCAN+rVV10 had errors of −2 to +5% (5 values) in GaN."}], "members": [{"member": "AlN", "r²SCAN+rVV10": 307.0, "r²SCAN": 308.0, "PBEsol": 278.0, "LDA": 290.0}, {"member": "GaN", "r²SCAN+rVV10": 362.0, "r²SCAN": 359.0, "PBEsol": 343.0, "LDA": 367.0}, {"member": "Al0.75Sc0.25N", "r²SCAN+rVV10": 177.0, "r²SCAN": 180.0, "PBEsol": 150.0, "LDA": 152.0}, {"member": "Al0.67Sc0.33N", "r²SCAN+rVV10": 144.0, "r²SCAN": 147.0, "PBEsol": 116.0, "LDA": 117.0}], "agreement": {"margin": 1.5, "all methods": {"on_each_member's_sign": {"agree": 4, "disagree": 0}, "on_each_pair's_order": {"agree": 6, "disagree": 0}}, "r²SCAN against r²SCAN+rVV10": {"on_each_member's_sign": {"agree": 4, "disagree": 0}, "on_each_pair's_order": {"agree": 6, "disagree": 0}, "mean_difference": 1.0, "mean_absolute_difference_as_percent_of_the_mean_size": 1.0, "mean_absolute_difference_in_changes_between_members_as_percent_of_their_mean_size": 2.6}, "PBEsol against r²SCAN+rVV10": {"on_each_member's_sign": {"agree": 4, "disagree": 0}, "on_each_pair's_order": {"agree": 6, "disagree": 0}, "mean_difference": -25.8, "mean_absolute_difference_as_percent_of_the_mean_size": 10.4, "mean_absolute_difference_in_changes_between_members_as_percent_of_their_mean_size": 4.0}, "LDA against r²SCAN+rVV10": {"on_each_member's_sign": {"agree": 4, "disagree": 0}, "on_each_pair's_order": {"agree": 6, "disagree": 0}, "mean_difference": -16.0, "mean_absolute_difference_as_percent_of_the_mean_size": 7.5, "mean_absolute_difference_in_changes_between_members_as_percent_of_their_mean_size": 13.3}}}]}